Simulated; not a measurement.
{"material": "amorphous SiO₂/largely crystalline HfO₂ with an oxide layer of 50% Mo and 50% Tm", "family": "dipole layers between amorphous silica and largely crystalline hafnia", "design": {"dopant": "Mo", "codopant": "Tm", "share": 50}, "added_cations_1e14_per_cm2": {"Mo": 3.63, "Tm": 3.63}, "method": "Learned potentials made this structure. NEP89 quenched the two films, and PET-MAD relaxed them, and then, with every mass set to 25 u, melted the middle of the stack at 5000 K, held it at 3200 K for 4.5 ps, cooled it to 1400 K in 9 ps and then to 100 K, and relaxed it. r²SCAN in our DFT code at 500 eV (PAW, Γ point, dipole correction) then relaxed it for up to 12 steps, towards 0.12 eV/Å. Atoms tagged 0 stayed where the potentials put them, and those tagged 2 moved as one body. The undoped stacks' and crystalline oxides' values were calculated beforehand in our DFT code, with the same PAW files. A threshold shift is the vacuum step of a blank, which is the same stack with a layer of HfO₂, less this stack's. The learned potential is poor for open 4f shells, so it melted Lu in place of Tm, and only the DFT relaxation tells the two apart. There Tm is trivalent, with its 4f electrons held in the core, so their levels are left out of the gap.", "check_against_measurements": "This method missed its check: for six elements, differences between mean shifts were 0.32 V off, where 0.25 was allowed and predicting no change gives 0.44. That supports a large change's direction, and not its size. The other quantities are unchecked. No measured shift was compared for Mo. No measured shift was compared for Tm.", "limits": "There is no silicon channel, gate metal or fixed charge, and the layer was put at the interface by hand. The potentials have no explicit long-range electrostatics. PET-MAD's energies favour large dipoles more than r²SCAN's do, so it probably exaggerates differences between layers. The slab's free faces can set its gap. The melt's height is fixed by an assumed volume for each oxide, which the added thickness mostly repeats.", "note": "This is one small glass. Its step scatters from glass to glass by 0.6 to 1.2 V, depending on the layer, so only the mean of many is a prediction. A state's shares are as our DFT code divides it among the atoms, and another division would give other shares.", "caution": "Some of these results are doubtful; see the notes after them.", "zero_of_the_shifts": "The blank only adds HfO₂ to HfO₂, which should shift nothing, yet its vacuum step lies 0.26 ± 0.05 V from that of the stack with no layer, for an unknown cause. So the zero of these shifts is unsure by about that much, and those from the blank were mostly more negative than the measured ones. This layer's mean shift is negative from the blank and positive from the stack with no layer, so the calculation doesn't show which way it moves a threshold.", "threshold_shift_of_all_cells_V": {"mean": -0.023, "standard_error": 0.073, "cells": 126, "mean_from_the_stack_with_no_layer": 0.239}, "r2SCAN": {"vacuum_step_hafnia_less_silica_eV": 0.056, "slab_gap_eV": 1.708, "highest_filled_state_shares": {"O": 0.93, "Si": 0.0, "Hf": 0.06, "Tm": 0.0, "Mo": 0.01}, "lowest_empty_state_shares": {"O": 0.42, "Si": 0.02, "Hf": 0.01, "Tm": 0.0, "Mo": 0.56}, "threshold_shift_V": -1.878, "largest_force_left_eV_per_angstrom": 0.085, "dopants": {"Mo": {"effective_coordination_number": 3.72, "oxygen_bond_angstrom": 1.779, "share_of_its_oxygens_on_Si": 0.19, "share_of_its_oxygens_on_Hf": 0.31}, "Tm": {"effective_coordination_number": 5.39, "oxygen_bond_angstrom": 2.215, "share_of_its_oxygens_on_Si": 0.22, "share_of_its_oxygens_on_Hf": 0.5}}, "Si_O_Si_bridges": 45, "oxygens_on_one_Si": 6, "O_O_bonds": 0}, "structure_from_the_learned_potentials": {"cell_angstrom": [10.5, 10.5, 30.0], "elements": "O O Si O O O O O O Si Si Si Si O O Si O Si O O O Si Si O O Si O O Si O O O O Si O Si Si O O Si O O O O O O O O Si O O O Si O O O O Si Si Si Si O Si Si O O O O O Si O O Hf O O Hf O Hf Hf O O O Hf Hf O O Hf O Hf O Hf O O O Hf O Hf O O O O O Hf O O O O O O O O O O O O O O O O Hf O O Hf Hf O O O Hf O O Hf Hf O O O Hf O O Hf Hf O Hf Hf Hf Tm O O O Tm O O Mo O Mo O O Tm O O O Tm O O O O O Mo O Mo O", "tags": "11001001010010001110111011101010100111100110100101100101011000010011101021212121212121112222221211111221222211121111211111121122221122221221212211111111111111111111111111", "positions_angstrom": [[3.918, 1.135, 12.844], [4.277, 8.918, 9.794], [0.344, 5.976, 6.218], [9.718, 9.804, 5.406], [2.939, 2.258, 8.9], [4.152, 6.838, 7.905], [7.251, 0.693, 5.291], [5.552, 3.147, 12.749], [0.529, 8.757, 7.525], [6.871, 9.936, 11.408], [0.458, 9.596, 8.897], [3.5, 6.407, 6.478], [5.191, 5.249, 11.187], [6.832, 5.11, 6.768], [0.654, 3.058, 7.949], [5.507, 4.121, 6.636], [6.916, 10.233, 9.805], [9.352, 8.367, 11.161], [7.838, 5.65, 9.097], [6.113, 8.684, 7.91], [0.886, 2.612, 10.437], [4.327, 2.976, 9.388], [8.177, 5.476, 10.65], [4.323, 5.068, 6.021], [0.294, 8.174, 11.909], [1.71, 8.905, 11.573], [4.172, 4.28, 10.387], [5.189, 3.599, 8.144], [1.32, 2.059, 8.976], [5.562, 2.706, 5.764], [6.772, 4.911, 11.268], [8.28, 10.356, 7.494], [5.69, 8.896, 11.92], [6.818, 10.139, 8.177], [4.544, 0.043, 5.374], [0.122, 2.077, 14.052], [2.735, 0.404, 13.727], [8.572, 9.72, 16.235], [9.644, 9.021, 9.693], [5.759, 1.071, 5.928], [3.595, 9.379, 7.525], [5.114, 6.725, 10.571], [10.359, 3.021, 15.351], [9.48, 6.137, 7.148], [0.004, 3.014, 12.757], [8.721, 3.647, 7.498], [3.735, 7.748, 5.516], [1.646, 9.326, 10.004], [0.486, 8.895, 5.891], [9.397, 4.419, 10.838], [8.64, 6.914, 11.186], [1.92, 6.02, 6.696], [4.563, 8.34, 8.329], [6.511, 0.796, 12.202], [1.916, 9.595, 5.446], [4.989, 1.913, 10.436], [0.292, 7.362, 5.322], [4.522, 8.11, 11.141], [5.192, 1.716, 12.047], [8.717, 0.44, 6.022], [3.476, 9.358, 5.896], [0.119, 4.393, 5.739], [10.071, 3.192, 6.733], [0.253, 3.747, 11.388], [9.642, 1.796, 6.021], [0.574, 0.648, 8.521], [3.035, 7.921, 11.835], [1.874, 10.141, 12.571], [1.669, 1.51, 14.354], [8.234, 5.179, 7.635], [8.303, 9.364, 11.882], [5.866, 0.78, 7.524], [6.648, 5.848, 23.183], [3.364, 1.51, 17.243], [4.899, 6.962, 22.892], [3.203, 6.818, 19.42], [6.646, 4.475, 24.655], [4.942, 4.078, 20.635], [1.4, 3.185, 24.283], [4.558, 10.234, 18.943], [3.15, 4.476, 24.654], [5.168, 7.468, 19.246], [8.399, 8.435, 24.279], [10.207, 1.515, 19.397], [1.401, 9.69, 22.696], [1.466, 0.174, 19.121], [10.326, 6.712, 19.153], [10.161, 0.251, 21.051], [3.147, 5.848, 23.18], [3.148, 9.725, 24.655], [10.149, 0.602, 23.179], [10.148, 4.478, 24.656], [3.149, 2.035, 24.709], [6.649, 7.284, 24.708], [1.382, 9.364, 20.609], [1.4, 4.439, 22.699], [6.839, 1.646, 19.435], [10.224, 5.548, 20.92], [1.537, 5.458, 18.928], [1.465, 2.7, 18.951], [4.435, 5.149, 18.844], [8.397, 4.44, 22.7], [8.399, 3.184, 24.282], [9.539, 0.925, 14.127], [10.149, 2.036, 24.707], [3.148, 7.284, 24.705], [4.899, 1.713, 22.892], [10.149, 7.287, 24.707], [4.966, 2.48, 19.145], [7.662, 8.361, 18.648], [4.401, 5.551, 12.639], [8.397, 9.689, 22.695], [6.562, 0.324, 20.959], [8.385, 0.158, 19.102], [6.856, 1.002, 17.376], [3.219, 8.24, 20.872], [8.398, 6.964, 22.891], [3.155, 5.536, 21.054], [6.535, 5.476, 20.888], [3.167, 1.378, 19.418], [2.029, 6.237, 14.445], [10.221, 3.058, 20.814], [8.398, 4.261, 20.562], [6.648, 0.599, 23.182], [3.138, 0.257, 21.104], [2.741, 3.755, 13.741], [10.148, 9.728, 24.648], [1.4, 8.435, 24.279], [4.898, 9.686, 22.698], [1.4, 1.716, 22.892], [8.284, 9.297, 20.648], [1.453, 4.119, 20.556], [4.9, 4.437, 22.697], [6.649, 2.034, 24.708], [6.649, 9.726, 24.654], [4.899, 8.432, 24.281], [5.849, 9.148, 16.588], [8.398, 1.715, 22.891], [3.148, 0.599, 23.183], [1.801, 6.11, 16.604], [1.398, 6.964, 22.89], [5.01, 9.182, 20.655], [10.148, 5.85, 23.183], [4.9, 3.184, 24.281], [4.531, 3.589, 17.279], [8.496, 2.761, 19.111], [0.013, 6.593, 17.129], [6.727, 3.02, 20.931], [3.805, 9.604, 16.922], [1.356, 4.98, 11.739], [3.255, 10.021, 14.936], [6.488, 6.105, 18.588], [5.052, 4.533, 15.38], [6.307, 3.944, 14.285], [7.073, 2.69, 15.223], [3.157, 2.981, 20.809], [1.461, 2.401, 16.714], [1.472, 7.937, 19.169], [6.482, 6.631, 16.999], [9.963, 8.241, 20.489], [8.743, 1.507, 15.968], [3.1, 7.449, 17.229], [2.542, 4.27, 16.664], [8.366, 5.86, 19.126], [10.244, 1.353, 17.395], [6.547, 4.339, 18.178], [7.322, 9.668, 17.411], [6.708, 8.276, 21.133], [2.611, 5.269, 13.084], [7.441, 5.142, 13.929]]}, "structure_after_r2SCAN": {"cell_angstrom": [10.5, 10.5, 30.0], "elements": "O O Si O O O O O O Si Si Si Si O O Si O Si O O O Si Si O O Si O O Si O O O O Si O Si Si O O Si O O O O O O O O Si O O O Si O O O O Si Si Si Si O Si Si O O O O O Si O O Hf O O Hf O Hf Hf O O O Hf Hf O O Hf O Hf O Hf O O O Hf O Hf O O O O O Hf O O O O O O O O O O O O O O O O Hf O O Hf Hf O O O Hf O O Hf Hf O O O Hf O O Hf Hf O Hf Hf Hf Tm O O O Tm O O Mo O Mo O O Tm O O O Tm O O O O O Mo O Mo O", "tags": "11001001010010001110111011101010100111100110100101100101011000010011101021212121212121112222221211111221222211121111211111121122221122221221212211111111111111111111111111", "positions_angstrom": [[4.0, 1.065, 12.888], [4.289, 8.903, 9.792], [0.344, 5.976, 6.218], [9.718, 9.804, 5.406], [2.929, 2.294, 8.915], [4.152, 6.838, 7.905], [7.251, 0.693, 5.291], [5.575, 3.139, 12.756], [0.529, 8.757, 7.525], [6.896, 9.943, 11.403], [0.458, 9.596, 8.897], [3.5, 6.407, 6.478], [5.208, 5.25, 11.236], [6.832, 5.11, 6.768], [0.654, 3.058, 7.949], [5.507, 4.121, 6.636], [6.931, 10.236, 9.795], [9.372, 8.355, 11.162], [7.873, 5.6, 9.116], [6.113, 8.684, 7.91], [0.849, 2.584, 10.445], [4.329, 2.991, 9.409], [8.2, 5.448, 10.681], [4.323, 5.068, 6.021], [0.318, 8.169, 11.892], [1.736, 8.885, 11.544], [4.196, 4.305, 10.39], [5.189, 3.599, 8.144], [1.311, 2.063, 8.991], [5.562, 2.706, 5.764], [6.789, 4.904, 11.29], [8.28, 10.356, 7.494], [5.695, 8.936, 11.913], [6.818, 10.139, 8.177], [4.544, 0.043, 5.374], [0.154, 1.927, 14.086], [2.799, 0.298, 13.722], [8.571, 9.45, 16.211], [9.649, 9.015, 9.688], [5.759, 1.071, 5.928], [3.595, 9.379, 7.525], [5.161, 6.728, 10.612], [10.395, 2.798, 15.425], [9.48, 6.137, 7.148], [0.042, 2.919, 12.819], [8.721, 3.647, 7.498], [3.735, 7.748, 5.516], [1.659, 9.295, 9.969], [0.486, 8.895, 5.891], [9.397, 4.378, 10.925], [8.665, 6.901, 11.17], [1.92, 6.02, 6.696], [4.563, 8.34, 8.329], [6.574, 0.824, 12.167], [1.916, 9.595, 5.446], [4.972, 1.919, 10.456], [0.292, 7.362, 5.322], [4.545, 8.113, 11.152], [5.226, 1.707, 12.066], [8.717, 0.44, 6.022], [3.476, 9.358, 5.896], [0.119, 4.393, 5.739], [10.071, 3.192, 6.733], [0.254, 3.688, 11.461], [9.642, 1.796, 6.021], [0.574, 0.648, 8.521], [3.053, 7.909, 11.814], [1.932, 10.144, 12.499], [1.718, 1.374, 14.369], [8.234, 5.179, 7.635], [8.317, 9.35, 11.871], [5.866, 0.78, 7.524], [6.686, 5.444, 23.193], [3.41, 1.142, 17.254], [4.937, 6.558, 22.902], [3.252, 6.455, 19.438], [6.684, 4.071, 24.666], [4.971, 3.7, 20.658], [1.438, 2.78, 24.294], [4.596, 9.865, 18.94], [3.188, 4.072, 24.664], [5.195, 7.095, 19.244], [8.437, 8.031, 24.289], [10.239, 1.148, 19.406], [1.44, 9.286, 22.707], [1.51, -0.201, 19.115], [10.342, 6.354, 19.172], [10.207, -0.127, 21.05], [3.186, 5.444, 23.191], [3.186, 9.321, 24.665], [10.187, 0.198, 23.189], [10.187, 4.074, 24.666], [3.187, 1.63, 24.72], [6.687, 6.88, 24.718], [1.419, 8.992, 20.617], [1.438, 4.035, 22.71], [6.878, 1.304, 19.445], [10.275, 5.164, 20.92], [1.579, 5.094, 18.902], [1.51, 2.335, 18.966], [4.499, 4.774, 18.864], [8.435, 4.036, 22.711], [8.437, 2.78, 24.293], [9.588, 0.758, 14.104], [10.187, 1.632, 24.718], [3.186, 6.88, 24.716], [4.937, 1.309, 22.903], [10.187, 6.883, 24.717], [4.998, 2.118, 19.165], [7.711, 8.079, 18.616], [4.41, 5.525, 12.673], [8.435, 9.285, 22.705], [6.594, -0.053, 20.951], [8.421, -0.148, 19.096], [6.882, 0.728, 17.361], [3.266, 7.864, 20.887], [8.436, 6.56, 22.902], [3.184, 5.147, 21.055], [6.561, 5.091, 20.889], [3.204, 1.01, 19.45], [2.055, 5.994, 14.531], [10.265, 2.673, 20.83], [8.442, 3.893, 20.581], [6.686, 0.195, 23.193], [3.172, -0.128, 21.108], [2.837, 3.574, 13.697], [10.186, 9.324, 24.659], [1.438, 8.031, 24.29], [4.936, 9.282, 22.708], [1.438, 1.312, 22.902], [8.312, 8.948, 20.638], [1.492, 3.745, 20.562], [4.938, 4.033, 22.708], [6.688, 1.63, 24.719], [6.687, 9.322, 24.664], [4.937, 8.028, 24.292], [5.858, 8.854, 16.554], [8.436, 1.311, 22.902], [3.186, 0.195, 23.194], [1.81, 5.746, 16.702], [1.436, 6.56, 22.901], [5.062, 8.793, 20.66], [10.186, 5.446, 23.194], [4.938, 2.779, 24.291], [4.59, 3.221, 17.284], [8.538, 2.433, 19.116], [0.012, 6.259, 17.162], [6.772, 2.648, 20.943], [3.816, 9.313, 16.916], [1.374, 4.898, 11.778], [3.304, 9.841, 14.88], [6.515, 5.711, 18.592], [5.093, 4.329, 15.437], [6.372, 3.869, 14.324], [7.23, 2.6, 15.153], [3.188, 2.595, 20.834], [1.51, 2.058, 16.738], [1.505, 7.555, 19.21], [6.537, 6.296, 17.026], [9.98, 7.878, 20.485], [8.756, 1.245, 15.993], [3.116, 7.104, 17.246], [2.613, 3.916, 16.661], [8.38, 5.495, 19.149], [10.274, 1.022, 17.396], [6.588, 3.964, 18.098], [7.327, 9.369, 17.398], [6.764, 7.894, 21.119], [2.643, 5.117, 13.13], [7.394, 5.173, 14.0]]}, "notes_on_the_results": {"known_limit": "Where our DFT code holds a lanthanide's 4f shell in the core, it uses pslibrary's PAW files with an added f projector. That projector was set by agreement with VASP, so a repeat in VASP isn't wholly independent. "}, "run_times": ["melt and quench of 2 cells with the learned potential PET-MAD, 64 runs (170 atoms): 2,460 to 6,256 s each on 4 vCPUs (AMD EPYC, Intel Xeon).", "r²SCAN relaxation in our DFT code, 127 runs (170 atoms): 142 to 1,276 s each on 16 vCPUs (AMD EPYC, Intel Xeon).", "HSE06 single point in our DFT code, 4 runs (170 atoms): 620 to 1,234 s each on 16 vCPUs (AMD EPYC, Intel Xeon)."]}